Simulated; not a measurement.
{"material": "NbC on GaSb(110)", "family": "semiconductors under one contact", "design": {"semiconductor": "GaSb", "face": "(110)", "contact": "NbC"}, "name": "NbC on GaSb(110)", "semiconductor": "GaSb", "semiconductor_face": "(110)", "contact": "NbC", "contact_structure": "rock salt", "contact_space_group": "Fm-3m", "spin": "none, so any magnetic order is left out", "terminating_element": null, "segregated_element": null, "method": "Periodic cells of alternating semiconductor and contact, each with two interfaces and its own orientation of the contact, which takes the strain. The learned potential PET-MAD chose each cell's endings and arrangement. Our DFT code then relaxed all but the semiconductor's middle in r²SCAN (PAW, 480 eV). A barrier joins r²SCAN's Fermi level to the bulk's HSE06 band edges through the electrostatic potential in that middle, with spin–orbit coupling in the valence edge. It and the interface energy are means of the cell's two interfaces. The interface energy is against the bulk semiconductor and the strained contact, whose strain energy is the learned potential's, at the chemical potentials given, which are in the middle of any range that is left free, and against the pure element for any added atoms. That with no reservoir has each cell at the potentials that favour it least, of those that the two crystals allow. A relaxation has settled once its forces are under 0.12 eV/Å and the next step promises under 0.03 eV, or once they are under 0.35 eV/Å and two steps have gained under 0.03 eV.", "check_against_measurements": {"summary": "The calculated electron barriers were compared with 84 published values, for cleanly laid metals and a few silicides on 16 semiconductors, and their difference between two semiconductors under one contact was 0.42 eV off (root mean square), or 0.38 eV without two partly finished cases. Diamond, SiC, GaN and ZnO were then set aside, as their barriers had been 0.6 to 1.2 eV off in separate checks of changing the contact, and on the other eleven it was 0.30 eV off, against 0.58 eV for predicting none, with barriers that were 0.16 eV too low on average, and nearly 0.4 eV on ZnS, ZnTe and CdTe. The difference between two contacts on one III–V crystal was worse than predicting none, and so was that between two nitrides or other such compounds on Si or Ge. On Ge, counting a later comparison, six of the seven contacts that were calculated under 0.35 eV measure 0.49 to 0.60. The ordered alloys, InAs, GaSb, AlSb, AlP, BP, BAs, BeTe, CdSe, the polar faces of CdS, compound contacts on any of these but Si and Ge, hole barriers, interface energies and the effect of changing the face are unchecked.", "properties": {"electron barrier": {"bar": "missed, with an error in a change of 0.42 eV, against a bar of 0.40 and 1.50 for predicting no change, once two partly finished cases are counted", "least_change_taken_as_resolved": "0.45 eV"}}, "failed": {"a barrier's change between two contacts on one III–V crystal": "an error in a change of 0.22 eV, against a bar of 0.40 and 0.17 for predicting no change", "a barrier's change between two nitrides or other such compounds on Si or Ge": "an error in a change of 0.36 eV, against a bar of 0.40 and 0.26 for predicting no change"}}, "notes": ["every interface is clean and at 0 K; the search lets the outer 3 to 4 Å of each crystal mix, which for a reactive metal can take up most or all of the contact, as that may be only 11 Å thick", "the search is short and can miss the lowest arrangement, and the barriers have no image lowering or band bending", "the k-mesh is shifted to leave out the zone's centre, so states at a band's very edge aren't sampled; a negative barrier means that the Fermi level lies in the band, and its size is rough", "VASP supplied the band edges' small steps from the k-mesh to the true extrema, and the spin–orbit shift"], "caution": "Some of these results are doubtful; see the notes after them.", "electron_barrier_eV": 0.13, "hole_barrier_eV": 0.4, "hse06_band_gap_eV": 0.54, "interface_energy_J_per_m2": 1.19, "interface_energy_with_no_reservoir_J_per_m2": 1.94, "values_are": "means over the cells", "cells_without_a_result": 0, "barrier_standard_error_eV": 0.1, "barrier_standard_error_is": "from the 0.14 eV by which such a contact's cells usually scatter", "chemical_potentials_against_the_elements_eV": {"Ga": -0.23, "Sb": -0.23, "Nb": -0.69, "C": -0.69}, "cells": [{"contact_face": "(100)", "contact_strains_percent": [2.6, -3.2], "area_angstrom2": 79.8, "formula": "C41Ga39Nb51Sb39", "electron_barrier_eV": 0.09, "hole_barrier_eV": 0.44, "interface_energy_J_per_m2": 1.35, "k_mesh": [4, 2, 1], "largest_force_eV_per_angstrom": 0.058, "relaxation_settled": true, "thickest_mixed_layer_angstrom": 0.8, "contact_atoms": 92, "contact_atoms_over_3.6_angstrom_from_the_semiconductors": 63, "structure_from_the_learned_potential": {"lattice_angstrom": [[0.0, 6.132, 0.0], [-13.008, 0.0, 0.0], [0.959, -1.521, 41.599]], "species": ["C", "C", "C", "C", "C", "C", "Nb", "Nb", "Nb", "C", "C", "Nb", "Nb", "Nb", "Nb", "Nb", "Nb", "Nb", "Nb", "Nb", "Nb", "Nb", "Nb", "C", "C", "Nb", "C", "C", "C", "Ga", "Sb", "Sb", "Ga", "Ga", "Nb", "Sb", "Sb", "Ga", "Sb", "Ga", "Sb", "Ga", "Sb", "Ga", "Ga", "Sb", "Ga", "Sb", "Sb", "Ga", "Sb", "Sb", "Ga", "Ga", "Sb", "Sb", "Sb", "Ga", "Ga", "Ga", "Sb", "Sb", "Sb", "Ga", "Ga", "Ga", "Sb", "Sb", "Sb", "Ga", "Ga", "Ga", "Sb", "Sb", "Sb", "Ga", "Ga", "Ga", "Sb", "Sb", "Sb", "Ga", "Ga", "Ga", "Sb", "Sb", "Sb", "Ga", "Ga", "Ga", "Ga", "Sb", "Sb", "Ga", "Sb", "Ga", "Ga", "Sb", "Ga", "Ga", "Sb", "Sb", "Sb", "Ga", "Nb", "Nb", "Sb", "Sb", "Ga", "Ga", "C", "C", "C", "C", "Nb", "Nb", "Nb", "Nb", "Nb", "Nb", "Nb", "Nb", "Nb", "Nb", "Nb", "Nb", "Nb", "Nb", "Nb", "C", "C", "Nb", "C", "C", "C", "C", "C", "C", "C", "C", "C", "C", "C", "C", "C", "C", "Nb", "Nb", "Nb", "Nb", "Nb", "Nb", "Nb", "Nb", "C", "C", "C", "C", "C", "C", "C", "C", "Nb", "Nb", "Nb", "Nb", "Nb", "Nb", "Nb", "Nb"], "cartesian_positions_angstrom": [[-10.141, 3.738, -18.505], [-10.134, 0.679, -18.502], [-0.38, 3.753, -18.514], [-3.636, 3.736, -18.473], [-3.633, 0.682, -18.453], [-0.388, 0.665, -18.48], [-8.508, 5.273, -18.584], [-1.987, 2.206, -18.593], [-5.277, 5.276, -18.546], [-6.891, 3.752, -18.421], [-6.892, 0.663, -18.406], [-11.801, 2.204, -18.554], [-8.495, 2.21, -18.504], [-5.254, 2.211, -18.464], [-2.019, 5.276, -18.496], [-11.751, 5.289, -18.451], [-3.609, 3.748, -16.364], [-3.622, 0.68, -16.341], [-10.146, 0.749, -16.362], [-10.158, 3.676, -16.361], [-0.336, 3.756, -16.338], [-6.936, 3.697, -16.29], [-6.931, 0.724, -16.282], [-11.707, 2.19, -16.305], [-11.762, 5.28, -16.278], [-0.346, 0.648, -16.261], [-2.015, 5.271, -16.278], [-5.361, 2.205, -16.217], [-8.499, 2.205, -16.206], [-1.949, 2.195, -14.525], [-8.688, 5.225, -14.428], [-5.108, 5.291, -14.417], [-4.893, 2.432, -14.216], [-11.843, 2.629, -14.23], [-11.628, 5.332, -14.209], [-1.498, 5.115, -13.984], [-6.388, 1.736, -12.037], [-8.551, 0.135, -11.996], [-10.868, 1.473, -12.02], [-4.365, 0.04, -11.888], [-2.106, 1.531, -11.882], [0.016, 5.989, -11.811], [-8.666, 4.633, -9.851], [-6.475, 3.135, -9.776], [-10.846, 3.055, -9.783], [-4.319, 4.626, -9.743], [-2.185, 3.065, -9.733], [-0.006, 4.546, -9.649], [-6.516, 1.549, -7.626], [-8.66, 6.103, -7.611], [-10.808, 1.526, -7.605], [-2.172, 1.528, -7.578], [-4.344, 6.151, -7.569], [-12.995, 0.023, -7.547], [0.0, 4.599, -5.42], [-8.672, 4.599, -5.42], [-4.336, 4.599, -5.42], [-10.84, 3.066, -5.42], [-6.504, 3.066, -5.42], [-2.168, 3.066, -5.42], [-10.84, 1.533, -3.252], [-6.504, 1.533, -3.252], [-2.168, 1.533, -3.252], [-8.672, 0.0, -3.252], [-4.336, 0.0, -3.252], [0.0, 0.0, -3.252], [-8.672, 4.599, -1.084], [-4.336, 4.599, -1.084], [0.0, 4.599, -1.084], [-6.504, 3.066, -1.084], [-2.168, 3.066, -1.084], [-10.84, 3.066, -1.084], [-6.504, 1.533, 1.084], [-2.168, 1.533, 1.084], [-10.84, 1.533, 1.084], [-4.336, 0.0, 1.084], [0.0, 0.0, 1.084], [-8.672, 0.0, 1.084], [-4.336, 4.599, 3.252], [0.0, 4.599, 3.252], [-8.672, 4.599, 3.252], [-2.168, 3.066, 3.252], [-10.84, 3.066, 3.252], [-6.504, 3.066, 3.252], [-2.168, 1.533, 5.42], [-10.84, 1.533, 5.42], [-6.504, 1.533, 5.42], [0.0, 0.0, 5.42], [-8.672, 0.0, 5.42], [-4.336, 0.0, 5.42], [-6.484, 3.101, 7.568], [-12.974, 4.563, 7.585], [-4.319, 4.625, 7.593], [-10.837, 3.029, 7.587], [-8.697, 4.592, 7.599], [-2.153, 3.03, 7.63], [-8.857, 0.121, 9.641], [-2.064, 1.32, 9.724], [-4.378, 0.042, 9.783], [-12.802, 6.035, 9.788], [-6.659, 1.65, 9.892], [-10.915, 1.804, 9.924], [-4.334, 3.854, 11.088], [-1.998, 2.652, 11.99], [-8.774, 1.991, 12.037], [-6.159, 5.639, 12.105], [-9.007, 5.117, 12.149], [-12.55, 5.283, 12.392], [-6.02, 2.181, 12.702], [-12.374, 2.207, 12.917], [-2.728, 2.216, 14.028], [-2.745, 5.312, 14.105], [-5.94, 5.304, 14.132], [-9.135, 2.209, 14.11], [-4.272, 3.819, 14.148], [-10.646, 0.645, 14.167], [-10.669, 3.768, 14.174], [-1.208, 3.799, 14.202], [-4.259, 0.669, 14.226], [-1.231, 0.673, 14.219], [-7.527, 3.74, 14.268], [-7.579, 0.661, 14.333], [-5.937, 5.278, 16.316], [-9.18, 2.22, 16.322], [-12.431, 2.225, 16.331], [-2.682, 2.247, 16.402], [-12.421, 5.284, 16.381], [-2.682, 5.27, 16.416], [-5.92, 2.228, 16.457], [-10.808, 0.686, 16.286], [-10.804, 3.75, 16.291], [-9.182, 5.282, 16.432], [-4.313, 3.754, 16.355], [-1.053, 0.689, 16.319], [-4.306, 0.691, 16.357], [-1.044, 3.755, 16.335], [-7.549, 3.746, 16.4], [-7.549, 0.691, 16.436], [-12.429, 5.284, 18.585], [-9.186, 5.283, 18.614], [-5.924, 5.284, 18.647], [-2.674, 5.286, 18.654], [-12.433, 2.22, 18.559], [-9.184, 2.22, 18.613], [-5.925, 2.219, 18.634], [-2.677, 2.219, 18.635], [-10.806, 0.697, 18.509], [-7.549, 0.682, 18.595], [-4.303, 0.682, 18.575], [-1.054, 0.691, 18.534], [-10.813, 3.746, 18.508], [-7.552, 3.757, 18.594], [-4.294, 3.761, 18.598], [-1.05, 3.752, 18.525], [-10.802, 3.751, 20.826], [-7.551, 3.752, 20.869], [-4.308, 3.754, 20.876], [-1.048, 3.752, 20.821], [-10.81, 0.686, 20.8], [-7.554, 0.687, 20.853], [-4.301, 0.687, 20.853], [-1.046, 0.688, 20.843], [-9.187, 5.292, 20.878], [-5.925, 5.307, 20.947], [-2.676, 5.288, 20.93], [-12.425, 5.278, 20.87], [-9.19, 2.218, 20.894], [-5.927, 2.207, 20.927], [-2.676, 2.226, 20.926], [-12.422, 2.232, 20.86]]}, "structure_relaxed_in_r2scan": {"lattice_angstrom": [[0.0, 6.132, 0.0], [-13.008, 0.0, 0.0], [1.0, -1.591, 41.476]], "species": ["C", "C", "C", "C", "C", "C", "Nb", "Nb", "Nb", "C", "C", "Nb", "Nb", "Nb", "Nb", "Nb", "Nb", "Nb", "Nb", "Nb", "Nb", "Nb", "Nb", "C", "C", "Nb", "C", "C", "C", "Ga", "Sb", "Sb", "Ga", "Ga", "Nb", "Sb", "Sb", "Ga", "Sb", "Ga", "Sb", "Ga", "Sb", "Ga", "Ga", "Sb", "Ga", "Sb", "Sb", "Ga", "Sb", "Sb", "Ga", "Ga", "Sb", "Sb", "Sb", "Ga", "Ga", "Ga", "Sb", "Sb", "Sb", "Ga", "Ga", "Ga", "Sb", "Sb", "Sb", "Ga", "Ga", "Ga", "Sb", "Sb", "Sb", "Ga", "Ga", "Ga", "Sb", "Sb", "Sb", "Ga", "Ga", "Ga", "Sb", "Sb", "Sb", "Ga", "Ga", "Ga", "Ga", "Sb", "Sb", "Ga", "Sb", "Ga", "Ga", "Sb", "Ga", "Ga", "Sb", "Sb", "Sb", "Ga", "Nb", "Nb", "Sb", "Sb", "Ga", "Ga", "C", "C", "C", "C", "Nb", "Nb", "Nb", "Nb", "Nb", "Nb", "Nb", "Nb", "Nb", "Nb", "Nb", "Nb", "Nb", "Nb", "Nb", "C", "C", "Nb", "C", "C", "C", "C", "C", "C", "C", "C", "C", "C", "C", "C", "C", "C", "Nb", "Nb", "Nb", "Nb", "Nb", "Nb", "Nb", "Nb", "C", "C", "C", "C", "C", "C", "C", "C", "Nb", "Nb", "Nb", "Nb", "Nb", "Nb", "Nb", "Nb"], "cartesian_positions_angstrom": [[-10.167, 3.797, -18.484], [-10.16, 0.72, -18.472], [-0.398, 3.8, -18.498], [-3.649, 3.79, -18.471], [-3.657, 0.732, -18.45], [-0.394, 0.724, -18.475], [-8.544, 5.325, -18.542], [-1.984, 2.259, -18.571], [-5.315, 5.324, -18.542], [-6.903, 3.798, -18.405], [-6.908, 0.723, -18.386], [-11.796, 2.254, -18.514], [-8.518, 2.264, -18.496], [-5.264, 2.26, -18.467], [-2.021, 5.338, -18.499], [-11.803, 5.33, -18.47], [-3.587, 3.808, -16.409], [-3.628, 0.72, -16.37], [-10.171, 0.798, -16.34], [-10.175, 3.732, -16.35], [-0.377, 3.807, -16.327], [-6.977, 3.724, -16.279], [-6.971, 0.784, -16.269], [-11.72, 2.249, -16.284], [-11.809, 5.332, -16.232], [-0.384, 0.699, -16.267], [-2.022, 5.325, -16.304], [-5.392, 2.264, -16.22], [-8.522, 2.254, -16.178], [-1.953, 2.245, -14.509], [-8.7, 5.28, -14.446], [-5.1, 5.319, -14.405], [-4.838, 2.472, -14.236], [-11.811, 2.636, -14.205], [-11.586, 5.352, -14.154], [-1.41, 5.151, -13.914], [-6.451, 1.806, -12.069], [-8.521, 0.093, -11.958], [-10.849, 1.406, -11.968], [-4.413, 0.11, -11.872], [-2.133, 1.568, -11.878], [-0.009, 6.042, -11.733], [-8.666, 4.614, -9.82], [-6.489, 3.104, -9.762], [-10.849, 3.065, -9.796], [-4.35, 4.641, -9.754], [-2.219, 3.084, -9.718], [-0.021, 4.536, -9.628], [-6.516, 1.543, -7.605], [-8.67, 6.115, -7.611], [-10.815, 1.536, -7.611], [-2.182, 1.53, -7.576], [-4.348, 6.145, -7.575], [-12.996, 0.029, -7.55], [0.0, 4.599, -5.42], [-8.672, 4.599, -5.42], [-4.336, 4.599, -5.42], [-10.84, 3.066, -5.42], [-6.504, 3.066, -5.42], [-2.168, 3.066, -5.42], [-10.84, 1.533, -3.252], [-6.504, 1.533, -3.252], [-2.168, 1.533, -3.252], [-8.672, 0.0, -3.252], [-4.336, 0.0, -3.252], [0.0, 0.0, -3.252], [-8.672, 4.599, -1.084], [-4.336, 4.599, -1.084], [0.0, 4.599, -1.084], [-6.504, 3.066, -1.084], [-2.168, 3.066, -1.084], [-10.84, 3.066, -1.084], [-6.504, 1.533, 1.084], [-2.168, 1.533, 1.084], [-10.84, 1.533, 1.084], [-4.336, 0.0, 1.084], [0.0, 0.0, 1.084], [-8.672, 0.0, 1.084], [-4.336, 4.599, 3.252], [0.0, 4.599, 3.252], [-8.672, 4.599, 3.252], [-2.168, 3.066, 3.252], [-10.84, 3.066, 3.252], [-6.504, 3.066, 3.252], [-2.168, 1.533, 5.42], [-10.84, 1.533, 5.42], [-6.504, 1.533, 5.42], [0.0, 0.0, 5.42], [-8.672, 0.0, 5.42], [-4.336, 0.0, 5.42], [-6.494, 3.136, 7.538], [-12.983, 4.573, 7.592], [-4.331, 4.648, 7.594], [-10.849, 3.032, 7.582], [-8.713, 4.594, 7.592], [-2.165, 3.046, 7.642], [-8.87, 0.145, 9.598], [-2.097, 1.312, 9.713], [-4.455, 0.093, 9.768], [-12.798, 6.04, 9.787], [-6.72, 1.711, 9.841], [-10.953, 1.833, 9.924], [-4.31, 3.859, 11.023], [-2.013, 2.644, 11.957], [-8.791, 1.976, 12.01], [-6.162, 5.616, 12.059], [-8.972, 5.093, 12.125], [-12.524, 5.246, 12.368], [-6.02, 2.19, 12.606], [-12.303, 2.173, 12.832], [-2.685, 2.182, 14.022], [-2.705, 5.306, 14.092], [-5.893, 5.306, 14.084], [-9.119, 2.198, 14.083], [-4.24, 3.797, 14.099], [-10.615, 0.606, 14.143], [-10.636, 3.747, 14.131], [-1.166, 3.789, 14.16], [-4.226, 0.661, 14.154], [-1.191, 0.656, 14.16], [-7.501, 3.729, 14.223], [-7.57, 0.625, 14.279], [-5.894, 5.254, 16.283], [-9.147, 2.2, 16.307], [-12.42, 2.197, 16.311], [-2.653, 2.235, 16.323], [-12.403, 5.264, 16.341], [-2.68, 5.264, 16.363], [-5.871, 2.203, 16.394], [-10.771, 0.672, 16.251], [-10.779, 3.722, 16.241], [-9.153, 5.257, 16.378], [-4.282, 3.74, 16.296], [-1.036, 0.671, 16.267], [-4.28, 0.681, 16.289], [-1.024, 3.741, 16.284], [-7.522, 3.724, 16.343], [-7.52, 0.667, 16.374], [-12.406, 5.268, 18.508], [-9.156, 5.265, 18.541], [-5.896, 5.268, 18.579], [-2.656, 5.272, 18.562], [-12.41, 2.201, 18.484], [-9.151, 2.197, 18.557], [-5.899, 2.2, 18.561], [-2.659, 2.203, 18.532], [-10.775, 0.669, 18.475], [-7.524, 0.663, 18.54], [-4.272, 0.666, 18.547], [-1.046, 0.675, 18.509], [-10.768, 3.73, 18.472], [-7.528, 3.732, 18.556], [-4.274, 3.745, 18.574], [-1.041, 3.734, 18.501], [-10.787, 3.736, 20.742], [-7.532, 3.738, 20.78], [-4.279, 3.736, 20.791], [-1.024, 3.732, 20.73], [-10.788, 0.669, 20.737], [-7.534, 0.664, 20.776], [-4.283, 0.671, 20.764], [-1.02, 0.674, 20.746], [-9.164, 5.266, 20.765], [-5.922, 5.269, 20.835], [-2.633, 5.264, 20.795], [-12.412, 5.265, 20.736], [-9.164, 2.2, 20.788], [-5.918, 2.194, 20.813], [-2.632, 2.205, 20.799], [-12.409, 2.211, 20.751]]}}, {"contact_face": "(110)", "contact_strains_percent": [-3.2, -3.2], "area_angstrom2": 53.2, "formula": "C25Ga23Nb32Sb25", "electron_barrier_eV": 0.17, "hole_barrier_eV": 0.36, "interface_energy_J_per_m2": 1.03, "k_mesh": [4, 4, 1], "largest_force_eV_per_angstrom": 0.117, "relaxation_settled": true, "thickest_mixed_layer_angstrom": 0.0, "contact_atoms": 57, "contact_atoms_over_3.6_angstrom_from_the_semiconductors": 38, "structure_from_the_learned_potential": {"lattice_angstrom": [[4.336, 6.132, 0.0], [-4.336, 6.132, 0.0], [0.006, 5.814, 38.131]], "species": ["C", "C", "C", "C", "Nb", "Nb", "Nb", "Nb", "Nb", "Nb", "Nb", "Nb", "C", "C", "C", "C", "Nb", "Nb", "Nb", "Nb", "C", "Sb", "Sb", "Sb", "Sb", "Ga", "Ga", "Ga", "Ga", "Sb", "Sb", "Sb", "Sb", "Ga", "Ga", "Sb", "Sb", "Ga", "Ga", "Sb", "Sb", "Ga", "Ga", "Sb", "Sb", "Ga", "Ga", "Sb", "Sb", "Ga", "Ga", "Sb", "Sb", "Ga", "Ga", "Ga", "Ga", "Sb", "Sb", "Sb", "Sb", "Ga", "Ga", "Ga", "Ga", "Sb", "Sb", "Sb", "Ga", "Nb", "Nb", "Nb", "Nb", "C", "C", "C", "C", "Nb", "Nb", "Nb", "Nb", "Nb", "Nb", "Nb", "Nb", "C", "C", "C", "C", "Nb", "Nb", "Nb", "Nb", "C", "C", "C", "C", "Nb", "Nb", "Nb", "Nb", "C", "C", "C", "C"], "cartesian_positions_angstrom": [[-2.179, 5.992, -15.908], [2.157, 6.02, -15.89], [2.158, 9.072, -15.893], [-2.178, 9.094, -15.87], [-0.001, 9.081, -15.789], [-0.017, 2.948, -15.79], [-0.013, 12.144, -15.792], [-0.006, 6.013, -15.791], [-2.178, 4.487, -14.404], [2.158, 7.527, -14.352], [-2.178, 7.538, -14.319], [2.157, 4.448, -14.323], [-0.015, 1.419, -14.195], [-0.007, 7.551, -14.194], [-0.024, 4.484, -14.162], [0.002, 10.616, -14.159], [-0.069, 6.02, -12.701], [0.065, 2.958, -12.701], [0.054, 12.154, -12.701], [-0.087, 9.088, -12.702], [-2.178, 9.155, -12.678], [2.161, 7.328, -11.449], [-2.176, 7.348, -11.295], [0.019, 10.824, -10.017], [-0.012, 4.695, -10.016], [-2.163, 3.177, -9.664], [2.171, 3.249, -9.5], [0.021, 6.115, -7.64], [-0.008, 12.246, -7.641], [2.175, 7.669, -7.58], [-2.161, 7.641, -7.525], [0.0, 10.731, -5.42], [0.0, 4.599, -5.42], [-2.168, 9.198, -5.42], [-2.168, 3.066, -5.42], [-2.168, 7.665, -3.252], [2.168, 7.665, -3.252], [0.0, 0.0, -3.252], [0.0, 6.132, -3.252], [0.0, 10.731, -1.084], [0.0, 4.599, -1.084], [-2.168, 9.198, -1.084], [-2.168, 3.066, -1.084], [-2.168, 7.665, 1.084], [2.168, 7.665, 1.084], [-4.336, 6.132, 1.084], [0.0, 6.132, 1.084], [0.0, 10.731, 3.252], [0.0, 4.599, 3.252], [2.168, 3.066, 3.252], [-2.168, 3.066, 3.252], [-2.168, 7.665, 5.42], [2.168, 7.665, 5.42], [-4.336, 6.132, 5.42], [0.0, 6.132, 5.42], [2.154, 9.241, 7.526], [2.174, 3.107, 7.527], [-0.003, 4.612, 7.653], [-0.005, 10.777, 7.67], [-2.142, 7.67, 9.65], [2.147, 7.669, 9.648], [0.003, 6.119, 9.894], [0.003, 0.026, 9.934], [-1.894, 9.309, 11.668], [1.893, 9.306, 11.669], [-0.005, 5.769, 12.726], [-0.005, 11.743, 12.744], [-0.002, 2.524, 12.898], [-0.003, 8.574, 13.204], [2.177, 4.16, 14.176], [-2.184, 4.159, 14.176], [-2.165, 7.213, 14.262], [2.158, 7.213, 14.263], [-2.174, 8.767, 15.714], [2.161, 8.766, 15.715], [-2.176, 5.676, 15.72], [2.161, 5.679, 15.721], [-0.006, 2.632, 15.847], [-0.006, 11.824, 15.854], [-0.006, 5.692, 15.857], [-0.004, 8.762, 15.901], [2.16, 4.16, 17.307], [-2.172, 4.16, 17.312], [-2.177, 7.228, 17.305], [2.164, 7.23, 17.31], [-0.007, 1.09, 17.393], [-0.007, 4.166, 17.398], [-0.007, 7.209, 17.409], [-0.007, 10.311, 17.415], [-0.005, 2.627, 19.013], [-0.002, 5.692, 19.032], [-0.003, 8.759, 19.023], [-0.004, 11.833, 19.032], [2.163, 5.696, 18.985], [2.163, 8.758, 18.984], [-2.173, 5.695, 18.978], [-2.173, 8.756, 18.975], [-2.171, 4.175, 20.629], [-2.172, 7.229, 20.62], [2.164, 4.155, 20.626], [2.165, 7.233, 20.636], [-0.005, 7.227, 20.669], [-0.006, 10.29, 20.668], [-0.005, 1.099, 20.671], [-0.003, 4.154, 20.67]]}, "structure_relaxed_in_r2scan": {"lattice_angstrom": [[4.336, 6.132, 0.0], [-4.336, 6.132, 0.0], [0.002, 5.831, 37.994]], "species": ["C", "C", "C", "C", "Nb", "Nb", "Nb", "Nb", "Nb", "Nb", "Nb", "Nb", "C", "C", "C", "C", "Nb", "Nb", "Nb", "Nb", "C", "Sb", "Sb", "Sb", "Sb", "Ga", "Ga", "Ga", "Ga", "Sb", "Sb", "Sb", "Sb", "Ga", "Ga", "Sb", "Sb", "Ga", "Ga", "Sb", "Sb", "Ga", "Ga", "Sb", "Sb", "Ga", "Ga", "Sb", "Sb", "Ga", "Ga", "Sb", "Sb", "Ga", "Ga", "Ga", "Ga", "Sb", "Sb", "Sb", "Sb", "Ga", "Ga", "Ga", "Ga", "Sb", "Sb", "Sb", "Ga", "Nb", "Nb", "Nb", "Nb", "C", "C", "C", "C", "Nb", "Nb", "Nb", "Nb", "Nb", "Nb", "Nb", "Nb", "C", "C", "C", "C", "Nb", "Nb", "Nb", "Nb", "C", "C", "C", "C", "Nb", "Nb", "Nb", "Nb", "C", "C", "C", "C"], "cartesian_positions_angstrom": [[-2.169, 6.018, -15.855], [2.167, 6.04, -15.847], [2.167, 9.091, -15.824], [-2.167, 9.108, -15.842], [0.016, 9.103, -15.786], [-0.017, 2.972, -15.79], [0.008, 12.158, -15.766], [-0.009, 6.027, -15.768], [-2.169, 4.512, -14.389], [2.167, 7.524, -14.308], [-2.17, 7.578, -14.293], [2.168, 4.465, -14.317], [0.001, 1.448, -14.15], [-0.003, 7.579, -14.149], [-0.013, 4.507, -14.13], [0.013, 10.638, -14.127], [-0.016, 6.029, -12.695], [0.096, 2.973, -12.686], [0.015, 12.16, -12.693], [-0.1, 9.105, -12.684], [-2.169, 9.186, -12.653], [2.168, 7.38, -11.412], [-2.169, 7.241, -11.292], [-0.004, 10.844, -9.998], [0.002, 4.711, -9.999], [-2.17, 3.212, -9.622], [2.167, 3.189, -9.538], [0.02, 6.106, -7.648], [-0.021, 12.239, -7.648], [2.168, 7.684, -7.564], [-2.168, 7.629, -7.514], [0.0, 10.731, -5.42], [0.0, 4.599, -5.42], [-2.168, 9.198, -5.42], [-2.168, 3.066, -5.42], [-2.168, 7.665, -3.252], [2.168, 7.665, -3.252], [0.0, 0.0, -3.252], [0.0, 6.132, -3.252], [0.0, 10.731, -1.084], [0.0, 4.599, -1.084], [-2.168, 9.198, -1.084], [-2.168, 3.066, -1.084], [-2.168, 7.665, 1.084], [2.168, 7.665, 1.084], [-4.336, 6.132, 1.084], [0.0, 6.132, 1.084], [0.0, 10.731, 3.252], [0.0, 4.599, 3.252], [2.168, 3.066, 3.252], [-2.168, 3.066, 3.252], [-2.168, 7.665, 5.42], [2.168, 7.665, 5.42], [-4.336, 6.132, 5.42], [0.0, 6.132, 5.42], [2.167, 9.226, 7.523], [2.17, 3.089, 7.527], [0.001, 4.61, 7.632], [-0.001, 10.751, 7.633], [-2.16, 7.622, 9.616], [2.157, 7.626, 9.611], [0.0, 6.091, 9.886], [-0.004, -0.048, 9.905], [-1.976, 9.364, 11.559], [1.98, 9.345, 11.568], [0.0, 5.83, 12.648], [0.0, 11.768, 12.648], [0.005, 2.472, 12.84], [-0.0, 8.559, 13.113], [2.18, 4.224, 14.07], [-2.176, 4.225, 14.056], [-2.156, 7.261, 14.195], [2.158, 7.252, 14.192], [-2.161, 8.81, 15.613], [2.166, 8.81, 15.607], [-2.167, 5.718, 15.634], [2.17, 5.719, 15.633], [0.0, 2.649, 15.789], [0.005, 11.862, 15.839], [-0.002, 5.733, 15.83], [0.003, 8.772, 15.848], [2.17, 4.19, 17.248], [-2.167, 4.186, 17.245], [-2.172, 7.263, 17.283], [2.175, 7.26, 17.277], [0.0, 1.132, 17.3], [0.0, 4.202, 17.286], [0.002, 7.251, 17.311], [0.003, 10.336, 17.306], [0.002, 2.67, 18.889], [-0.002, 5.744, 18.894], [0.001, 8.799, 18.899], [0.004, 11.864, 18.895], [2.17, 5.736, 18.952], [2.169, 8.791, 18.964], [-2.168, 5.733, 18.956], [-2.166, 8.787, 18.957], [-2.166, 4.202, 20.563], [-2.167, 7.283, 20.575], [2.169, 4.204, 20.543], [2.169, 7.269, 20.577], [0.002, 7.258, 20.524], [-0.001, 10.327, 20.518], [0.001, 1.134, 20.515], [0.004, 4.192, 20.518]]}}], "notes_on_the_results": {"notes": ["at electron barriers under 0.20 eV the Fermi level is inside r²SCAN's own conduction band, whose electrons may hold the barrier up", "the search could add or remove atoms at the chemical potentials given, as if from a reservoir, and the interface energy includes what that gained; had the two crystals been their only source, with pure elements left over, the same cells would give 1.94 J/m², or less if those elements reacted in turn", "the calculated gap is 0.2 to 0.4 eV narrower than the measured one"]}, "run_times": ["structure search with the learned potential PET-MAD, 3 runs (105 to 170 atoms): 549 to 1,166 s each on 16 vCPUs (AMD EPYC).", "r²SCAN relaxation in our DFT code, 2 runs (105 to 170 atoms): 177 to 434 s each on 16 vCPUs (AMD EPYC).", "r²SCAN single point in our DFT code (170 atoms): 1,414 s on 16 vCPUs (AMD EPYC).", "r²SCAN single point in our DFT code (105 atoms): 136 s on 16 vCPUs (AMD EPYC)."]}